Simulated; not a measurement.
{"film": "amorphous Ga–Zn oxide (Ga:Zn = 2:1)", "defect": "an oxygen vacancy", "method": "Plane-wave PAW DFT in VASP 6.6.1, with the potentials In_d, Ga_d_GW, Zn, O and H, at 450 eV, in a periodic amorphous cell of about 72 metal atoms, made self-consistent at the one k-point (¼, ¼, ¼). Each run begins with a rough one in PBEsol, which in a charged cell gives a BRMIX warning, as it starts from neutral atoms. Every run is a single point at a structure that r²SCAN relaxed in our DFT code, in a cell that a learned potential had quenched. A defect's structure is a minimum from a search about one site. It needn't be the lowest there, nor its charge the stable one. The cell has one defect for about 100 O, and a uniform background cancels any charge. Its O are matched to the perfect film's by the least movement, which also names any vacant site, and a distance from the defect is from the nearest of that site and its H. The O K edge is the absorption of X-rays by one O's 1s electron, in the dipole approximation, as the mean of three polarisations. The cell is made self-consistent, without spin, with a whole 1s electron or half of one taken from that O and from the cell, in the meta-GGA r²SCAN or LAK. With that density held, the empty levels are found at four special k-points. A line's energy is its level, plus the cost in total energy of the whole hole in the same functional, plus one constant for each method, which puts crystalline ZnO's highest peak at 537.6 eV, the median of seven published spectra, which span 1.1 eV. Lines are Gaussians, 1 eV wide at half height, and there are no vibrations or excitations of a second electron. Everything is for 528 to 548 eV. The edge is where the cross-section first reaches 0.25 Mb, the mean energy is weighted by it, and a peak is a maximum that stands out by 3% of the highest. An initial-state shift is the depth of r²SCAN's 1s level with no hole, less the mean in the perfect cell. For that, the levels of the half of the atoms that lie furthest from the defect are aligned with the perfect cell's. The O is the hydroxyl's, or at a vacancy the one within 4 Å whose level the vacancy changes most, up or down. It's compared with the O at the same site of the perfect film. A film's spectrum would be the mean over all its O. The initial-state shifts aren't corrected for the charged defect's periodic images or background. In, Ga and Zn count as bonded to O within 2.65, 2.35 and 2.5 Å, and to H within 2.45, 2.2 and 2.25, and H to O within 1.3.", "film's_making": "The film is modelled by 8 cubic, periodic and stoichiometric cells of 168 atoms, with no surface and no hydrogen of their own. A learned potential cooled each from a melt, at 10 K/ps from 1,900 to 700 K, at no pressure. r²SCAN relaxed the cells to zero pressure, though a cube keeps a shear stress of about 1 GPa, and aged them: it put a vacancy (neutral, and +2) or a proton at each O, or a hydride beside each metal atom, relaxed, undid that and relaxed again, and kept any form that was over 0.04 eV lower with no O–O or metal–metal bond. A wider search can still find lower ones. A sputtered or ALD film isn't made so, and its structure may differ.", "known_errors": "At three sites in r²SCAN with a whole hole, a 3×3×3 mesh in place of the four k-points changed the cross-section by 1% on average, and moved the edge and peaks by at most 0.1 eV, though a faint peak can come or go. No larger cell was tried, and no second code has repeated a spectrum.", "lab_check": "Six measured peaks of crystalline β-Ga₂O₃, In₂O₃ and Mg(OH)₂ were compared with our nearest ones. On the scale that we had fixed beforehand, from the highest peaks of ZnO and MgO, r²SCAN's with a whole hole were 1.0 eV off on average, or 30% of the peaks' spacing, which misses our bar of 15%. That matched different peaks of MgO, so after seeing the spectra we set the scale here on ZnO alone. On it the miss is 0.5 eV (15%) with a whole hole in either functional, which is no fresh test. Half a hole does as well on the oxides, but gives no separate first peak in the hydroxide. The heights weren't checked, and we found no measured spectrum of a film like these or of a defect.", "series": "O K edges: oxygen vacancies in amorphous Ga–Zn oxide (Ga:Zn = 2:1)", "cell": {"name": "cell 1, site 101", "atoms_with_no_defect": "Ga48 Zn24 O96", "side_Å": 12.83, "film's_density_g/cm³": 5.08}, "charge": "+2", "metals_about_the_vacant_site_in_the_perfect_film": "Ga2Zn", "atoms_within_4_Å_of_the_defect_or_described_below,_by_their_numbers_in_this_cell,_xyz_in_Å": "the vacant site: 0.00 0.00 0.00; Zn 67: -1.51 1.54 -1.41; O 162: 2.39 0.08 1.23; O 75: -1.73 -1.69 1.33; Ga 42: -0.81 -2.81 0.33; O 77: -2.58 -0.08 -1.46; Ga 10: 1.40 0.92 2.51; O 118: 0.06 1.94 -2.40; Ga 2: -2.35 -0.15 2.07; Ga 6: 2.43 -1.78 0.96; O 143: 0.98 -2.94 0.86; O 132: -0.01 -0.05 3.23; O 142: 0.71 2.57 2.03; O 106: -1.93 1.58 2.24; O 137: -1.72 2.91 -0.12; O 135: -0.65 -3.11 -1.44; Ga 14: -0.71 3.50 1.29; O 166: 3.70 0.88 -1.09", "O": "atom 106", "is": "the most changed O within 4 Å", "neighbours_(and_how_many_O_each_metal_has)": "Ga at 1.80 Å (4 O), Ga at 1.85 Å (4 O), Zn at 2.00 Å (4 O)", "from_the_defect_Å": 3.36, "in_the_perfect_film": "Ga at 1.83 Å (4 O), Ga at 1.84 Å (5 O), Zn at 2.16 Å (6 O)", "moved_from_there_Å": 0.09, "initial-state_shift_in_r²SCAN_eV": 0.08, "of_which_the_change_from_the_perfect_film_eV": 0.62, "absorption_in_the_perfect_film": {"cross-section_in_Mb_at_every_0.5_eV_from_528_eV": {"r²SCAN, whole hole": "0.00 0.00 0.00 0.00 0.00 0.00 0.01 0.04 0.10 0.23 0.46 0.76 1.01 1.10 1.03 0.88 0.80 0.74 0.66 0.65 0.68 0.80 0.85 0.77 0.70 0.66 0.64 0.55 0.45 0.39 0.35 0.38 0.38 0.36 0.37 0.40 0.42 0.40 0.38 0.38 0.37", "r²SCAN, half a hole": "0.00 0.00 0.00 0.00 0.00 0.01 0.03 0.06 0.12 0.22 0.38 0.58 0.79 0.98 1.03 1.04 1.06 0.90 0.73 0.69 0.78 0.91 0.94 0.94 0.90 0.90 0.85 0.73 0.61 0.51 0.48 0.49 0.48 0.45 0.46 0.47 0.45 0.45 0.46 0.43 0.39", "LAK, whole hole": "0.00 0.00 0.00 0.00 0.00 0.00 0.01 0.05 0.11 0.25 0.47 0.75 0.97 1.06 1.00 0.85 0.76 0.69 0.62 0.62 0.65 0.76 0.81 0.76 0.69 0.64 0.62 0.53 0.44 0.38 0.35 0.37 0.38 0.36 0.36 0.39 0.40 0.39 0.38 0.37 0.35"}, "peaks_in_eV_(and_Mb)": {"r²SCAN, whole hole": "534.5 (1.10), 538.9 (0.86), 545.9 (0.42)", "r²SCAN, half a hole": "535.9 (1.07), 539.2 (0.94)", "LAK, whole hole": "534.6 (1.06), 538.9 (0.81), 545.9 (0.40)"}, "edge_eV": {"r²SCAN, whole hole": 532.55, "r²SCAN, half a hole": 532.6, "LAK, whole hole": 532.51}, "mean_energy_eV": {"r²SCAN, whole hole": 538.94, "r²SCAN, half a hole": 539.31, "LAK, whole hole": 538.95}}, "absorption_with_the_defect": {"cross-section_in_Mb_at_every_0.5_eV_from_528_eV": {"r²SCAN, whole hole": "0.00 0.00 0.00 0.00 0.00 0.00 0.00 0.03 0.09 0.21 0.41 0.63 0.81 0.93 1.02 1.10 1.05 0.95 0.81 0.68 0.67 0.67 0.71 0.71 0.65 0.65 0.64 0.61 0.51 0.42 0.43 0.43 0.41 0.41 0.39 0.38 0.37 0.33 0.28 0.28 0.33", "r²SCAN, half a hole": "0.00 0.00 0.00 0.00 0.00 0.00 0.01 0.04 0.10 0.20 0.34 0.50 0.66 0.77 0.90 1.04 1.15 1.18 1.03 0.86 0.77 0.79 0.88 0.85 0.85 0.83 0.83 0.77 0.64 0.60 0.58 0.52 0.51 0.52 0.51 0.49 0.42 0.34 0.32 0.35 0.38", "LAK, whole hole": "0.00 0.00 0.00 0.00 0.00 0.00 0.01 0.05 0.12 0.25 0.43 0.62 0.76 0.87 0.99 1.07 0.99 0.88 0.76 0.65 0.65 0.65 0.70 0.68 0.63 0.64 0.62 0.58 0.48 0.42 0.43 0.42 0.40 0.40 0.38 0.36 0.35 0.31 0.27 0.29 0.32"}, "peaks_in_eV_(and_Mb)": {"r²SCAN, whole hole": "535.6 (1.10), 539.3 (0.72)", "r²SCAN, half a hole": "536.3 (1.19), 539.0 (0.89)", "LAK, whole hole": "535.5 (1.07), 539.2 (0.71)"}, "edge_eV": {"r²SCAN, whole hole": 532.62, "r²SCAN, half a hole": 532.71, "LAK, whole hole": 532.5}, "mean_energy_eV": {"r²SCAN, whole hole": 538.91, "r²SCAN, half a hole": 539.34, "LAK, whole hole": 538.89}}, "change_from_the_perfect_film_eV": {"edge": {"r²SCAN, whole hole": 0.07, "r²SCAN, half a hole": 0.1, "LAK, whole hole": -0.01}, "mean energy": {"r²SCAN, whole hole": -0.03, "r²SCAN, half a hole": 0.03, "LAK, whole hole": -0.06}}, "run_times": ["r²SCAN ground state, with core levels and field gradients, in VASP, 2 runs (167 to 168 atoms): 550 to 624 s each on 16 vCPUs (AMD EPYC, Intel Xeon).", "r²SCAN single point with a core hole, and its absorption at that density, in VASP, 2 runs (167 to 168 atoms): 2,067 to 2,165 s each on 16 vCPUs (AMD EPYC).", "r²SCAN single point with half a core hole, and its absorption at that density, in VASP, 2 runs (167 to 168 atoms): 1,390 to 3,001 s each on 16 vCPUs (AMD EPYC, Intel Xeon).", "LAK single point with a core hole, and its absorption at that density, in VASP, 2 runs (167 to 168 atoms): 1,193 to 2,501 s each on 16 vCPUs (AMD EPYC, Intel Xeon).", "LAK ground state, with core levels and field gradients, in VASP, 2 runs (167 to 168 atoms): 501 to 611 s each on 16 vCPUs (Intel Xeon)."]}